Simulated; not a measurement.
{"formula": "Ca3AsCl3", "space_group": "Pm-3m", "property": "electronic permittivity and Born charges", "method": {"name": "HSE06 perturbation theory, with the ions held, on the structure from r²SCAN+rVV10", "program": "dft", "known_error": "In our tests of HSE06 on 19 crystals without moments, the electronic permittivity was typically 2% from the measured one, and at worst 35% too low."}, "notes": ["The indices and the reflectance, at normal incidence, hold well below the gap and above the vibrations, and the polarisability is by Clausius and Mossotti's relation.", "Tensors have x along a and y in the plane of a and b, and a Born tensor is that of the atom at its site's listed position, with a row for each direction of the field.", "The structure's stability wasn't tested in HSE06.", "The remaining notes are on the crystal's structure and ground state.", "The gap in r²SCAN+rVV10 is typically 20 to 30% too narrow, by our tests."], "structure": {"cell": {"a": 5.716}, "sites": [["Ca", "3c", 0, 0.5, 0.5], ["As", "1b", 0.5, 0.5, 0.5], ["Cl", "3d", 0.5, 0, 0]], "relaxed_in": "r²SCAN+rVV10", "starting_structure": "a calculated one from the Materials Project"}, "values": {"electronic_permittivity": 3.94, "refractive_index": 1.99, "principal_refractive_indices": [1.986, 1.986, 1.986], "birefringence": 0.0, "reflectance_below_the_gap": 0.109, "electronic_polarisability_Å3_per_formula_unit": 22.1, "electronic_permittivity_tensor": [[3.94, 0, 0], [0, 3.94, 0], [0, 0, 3.94]], "born_charges_e": [{"site": "Ca", "mean": 2.27, "tensor": [[2.82, 0, 0], [0, 2.0, 0], [0, 0, 2.0]]}, {"site": "As", "mean": -2.61}, {"site": "Cl", "mean": -1.4, "tensor": [[-0.52, 0, 0], [0, -1.84, 0], [0, 0, -1.84]]}]}, "ground_state": {"method": "r²SCAN+rVV10", "program": "dft", "energy_above_hull_meV_per_atom": 0, "magnetic_order": "none"}, "run_times": {"this_property": ["HSE06 single point (7 atoms, 3×3×3 k-mesh): 7 s on 16 vCPUs (AMD EPYC).", "HSE06 DFPT permittivity and Born charges with their ground state (7 atoms, 3×3×3 k-mesh, 4×4×4 k-mesh for the field's response in a reduced basis, 8×8×8 k-mesh for the sum of the electric susceptibility, 3×3×3 k-mesh for the exact exchange in that response): 4.1 min on 16 vCPUs (AMD EPYC).", "Together these used 68 vCPU-minutes."]}}